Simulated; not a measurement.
{"formula": "ZnInGaO4", "space_group": "R3m", "property": "point defect", "of": {"defect": "interstitial Ta"}, "method": {"name": "DD-RSH-CAM supercell at one k-point, with the atoms relaxed from where r²SCAN left them after a search in PBEsol, and corrected for its size, with r²SCAN's changes of energy in a larger supercell of 175 atoms", "program": "VASP 6.6.1, with our DFT code for the band gap and the permittivities, and pydefect 0.10.1 for the correction", "known_error": "Only four levels of V to Ni in semiconductors were checked, which were 0.5 eV from measured ones on average and up to 1.2; those tests had no larger supercell, no relaxation in the hybrid and no 4d or 5d guest. This method failed a later check on impurities of many sorts, though it would have passed without the cases in Ge. It missed 6 of 24 measured levels, and we allowed at most a fifth. With each missed one put at a band edge, it was off by 19% of the gap on average, and a guess of mid-gap by 28%. That leaves out 82 more, which it hadn't settled or hadn't been run for. Of the 17 in hosts other than Ge it missed 3, and was off by 14%, against that guess's 25%."}, "notes": ["Charges from +5 to +1 were calculated, in a supercell of 63 atoms whose images lie 9.9 Å apart. There, at one mean-value k-point, away from Γ, VASP relaxed 37 defect structures with PBEsol, and then, with r²SCAN, the best at each charge that the defect held. A relaxation stops, often at its first step in the second functional, once it is predicted to gain under 4 meV more in the first or 8 meV in the second, and that gain is counted. One that runs out of steps may have up to 50 meV left. The size correction (after Kumagai and Oba) uses a static permittivity of 9.4 to 13.0 by axis.", "Each charge's spin was chosen at a k-point that splits degenerate levels, and in PBEsol unless another came close there, so a higher one may be the true one. Only its likeliest places were calculated, so a lower one may have been missed. Only the nearest neighbours are listed, so longer bonds may be left out.", "In our tests on nine oxides of Zn, Cd or main-group metals, DD-RSH-CAM's gap was always wider than the measured one, by 0.7 eV on average. So this gap may be too wide, and levels may lie nearer one edge or both than is given.", "Spin–orbit coupling is left out, though it is strong in the 5d shell of Ta, so any level or spin that involves that shell is less sure.", "The remaining notes are on the crystal's structure and ground state.", "The gap of an oxide of Zn, Cd, In or tetravalent Sn in r²SCAN is often half the real one."], "caution": "Some of these results are doubtful; see the notes after them.", "structure": {"cell": {"a": 3.311, "c": 25.764}, "sites": [["Zn", "3a", 0, 0, 0], ["In", "3a", 0, 0, 0.2157], ["Ga", "3a", 0, 0, 0.4316], ["O", "3a", 0, 0, 0.0977], ["O", "3a", 0, 0, 0.3553], ["O", "3a", 0, 0, 0.5074], ["O", "3a", 0, 0, 0.9235]], "relaxed_in": "r²SCAN", "starting_structure": "a calculated one from the Materials Project"}, "values": {"host_band_gap_eV": 4.47, "stable_charges": null, "transition_levels": [{"charges": "+5/+3", "above_valence_band_eV": 3.55, "below_conduction_band_eV": 0.92}, {"charges": "+3/+2", "above_valence_band_eV": null, "below_conduction_band_eV": null}, {"charges": "+2/+1", "above_valence_band_eV": null, "below_conduction_band_eV": null}, {"charges": "+1/0", "above_valence_band_eV": null, "below_conduction_band_eV": null}]}, "ground_state": {"method": "r²SCAN", "program": "our DFT code", "energy_above_hull_meV_per_atom": 22, "magnetic_order": "none"}, "notes_on_the_results": {"notes": ["VASP then relaxed the perfect cell and five of the defect's structures in DD-RSH-CAM, on the same lattice. The perfect cell's atoms moved by up to 0.02 Å, which gained 0.05 eV, and the defect's structures were given the same moves beforehand. The valence-band top is the perfect cell's highest level, moved by r²SCAN's step from its k-point to the true top. The gap of 4.47 eV is DD-RSH-CAM's by our DFT code on r²SCAN's structure, plus the 0.05 eV by which relaxing widened it at the cell's k-point. DD-RSH-CAM's share of exact exchange falls from 100% at short range to 24% at long range, which is the inverse of the crystal's electronic permittivity, and is half way between at 0.3 Å.", "With r²SCAN, VASP also relaxed the states that are stable or nearly so in a larger supercell, of 175 atoms whose images lie 12.8 Å apart, and corrected them likewise. That changed their energies by −0.89 eV at +5, −0.67 eV at +4 and −0.38 eV at +3. DD-RSH-CAM wasn't run in that cell, and its energies at those charges are given the same changes. A still larger cell might move a level by up to as much again, either way.", "As the Fermi level rises through the gap, the defect's charge seems to go from +5 to +3, then +2, then +1, then 0. (+5/+3) lies 3.55 eV above the valence-band top and 0.92 eV below the conduction-band bottom. It takes more than one electron at once (negative U), and there the charge +4 lies 0.12 eV higher. (+3/+2) isn't settled: at a charge of +2, no state was found that holds its electron, but with a calculated band mass of 0.23 free-electron masses that would be bound too tightly for a hydrogen-like model. (+2/+1) isn't settled: at a charge of +2, no state was found that holds its electron, but with a calculated band mass of 0.23 free-electron masses that would be bound too tightly for a hydrogen-like model. (+1/0) isn't settled: at a charge of +1, a further electron may well be held like the one before it, but this method can't show by how much. It isn't known whether the defect can turn negative.", "Counting from the valence-band top, the study from r²SCAN's energies, in HSE06's gap of 3.0 eV, has (+5/+4) at 2.25 eV; (+4/+3) unsettled at 2.60 eV; (+3/+2) not settled; (+2/+1) not settled; (+1/0) not settled. That puts (+5/+4) 0.76 eV below HSE06's conduction-band bottom. That study's energy at a charge of +4 isn't plain r²SCAN's, whose self-interaction tends to spread a carrier. The trapped electron's energy is taken from its orbital, as calculated in the same structure without that carrier. Not all of that study's levels are settled.", "At a charge of +3, it has 4 O at 1.87 to 1.95 Å, and one In atom has moved 1.0 Å away from it. At a charge of +5, it has 6 O at 1.93 to 2.10 Å.", "In DD-RSH-CAM some of the charge is in a band at a charge of +2, so that state is left out.", "The defect's own relaxation in DD-RSH-CAM gained 0.21 eV at +5, 0.09 eV at +4 and 0.14 eV at +3. With self-interaction taken out, the study in r²SCAN traps an electron 0.76 eV from the conduction-band bottom, at a charge of +4. Methods can differ by half an eV or more on such a carrier, even on one structure.", "The following capture's numbers are only for information, and aren't settled, since one of its two states isn't counted as stable. At a charge of +3 the defect can capture a hole from the valence-band top, which frees 3.43 eV. The atoms then rearrange, by 27.9 amu^½ Å in mass-weighted distance, and give 1.04 eV to phonons, so the emission peaks at 2.39 eV. Of that relaxation, 0.60 eV is the correction for the cell's size, mostly for the ions' polarisation beyond it. The motion and its forces are only those within the cell. An atom moves by 1.5 Å or more, so that distance is too long if a like site lies nearer. By the forces that set off that motion, the phonons' mean energy is 73 meV, and so the Huang–Rhys factor is 14. That makes the band 0.65 eV wide at half its height in the cold, and 0.69 eV at 300 K. The two states' parabolas cross 1.4 eV up, which is the classical barrier to capture without light. Any error in DD-RSH-CAM's gap passes into these energies. This capture is at the level (+4/+3), 3.43 eV above the valence-band top and 1.04 eV below the conduction-band bottom. That isn't among the levels above, since the state at a charge of +4 misses being stable by 0.12 eV where it comes nearest. In that state, with one unpaired electron and 79% of the atoms' spin on one Ta, it has 6 O at 1.93 to 2.22 Å.", "Where Ta has a partly filled d or f shell, its levels are less sure, since its starting structures and spins come from semilocal functionals, and a hybrid too can misplace such a shell. At a charge of +5 the correction for the cell's size is 5.8 eV. It takes the charge as a point, and hasn't been tested here at so high a charge, so what rests on that state is less sure than usual.", "These further numbers aren't settled. A state at a charge of +2 isn't counted, since some of the charge is in a band. If it is counted, then by DD-RSH-CAM's own states, at +5, +4, +3 and +2, (+3/+2) lies 0.44 eV inside the conduction band. The energy of so spread an electron depends on the cell. At its one k-point, the perfect crystal's lowest empty level lies 0.99 eV above the conduction-band bottom, and the electron gains up to 0.48 eV by exchange with itself.", "This defect has no settled list of stable charges in HSE06 or DD-RSH-CAM, so the functionals aren't compared on those, or on whether it has donor or acceptor levels. No level has a value in two of them. These results aren't independent: each hybrid starts from r²SCAN's structures and spins and tries no other charge, and r²SCAN takes HSE06's band edges.", "Across a series of dopants between the atoms in this crystal, r²SCAN, HSE06 and DD-RSH-CAM agree on the trend of the levels that all three give as values. Among 9 dopants, 10 pairs of those levels have the same charges and lie at least 5% of the gap apart in some functional, and all three put 10 of these pairs in the same order. That leaves out any level that one of them doesn't settle, on which they may agree less. On whether a dopant can turn positive, negative, both or neither anywhere in the gap, they agree for 8 of the 9 whose stable charges all three give."]}, "run_times": {"this_property": ["Our DFT code, r²SCAN DFPT permittivity and Born charges with their ground state (7 atoms, 256 k-points, further k-points of its own for the field's response): 12 s on 16 vCPUs (AMD EPYC).", "Our DFT code, RPA@r²SCAN dielectric matrix at one q-point with its ground state (7 atoms, 16 k-points, 732 empty bands, 150 eV screening cutoff): 9 s on 4 vCPUs (AMD EPYC).", "Our DFT code, DD-RSH-CAM single point (7 atoms, 121 k-points): 15 s on 16 vCPUs (AMD EPYC).", "Our DFT code, DD-RSH-CAM's screened stand-in single point with band energies (7 atoms, 121 k-points, bands at 3 k-points): 36 s on 16 vCPUs (AMD EPYC).", "Our DFT code, r²SCAN single point (7 atoms, 121 k-points): 4 s on 4 vCPUs (AMD EPYC).", "Our DFT code, HSE06 single point with band energies (7 atoms, 121 k-points, bands at 3 k-points): 31 s on 16 vCPUs (AMD EPYC).", "Our DFT code, r²SCAN single point with band energies (7 atoms, 432 k-points, bands at 4 k-points): 5 s on 4 vCPUs (AMD EPYC).", "Our DFT code, r²SCAN DFPT Γ-point phonons, permittivity and Born charges with their ground state (7 atoms, 256 k-points, further k-points of its own for the field's response): 15 s on 16 vCPUs (AMD EPYC).", "pydefect, finite-size charge corrections, 55 runs: 1 to 4 s each on 4 vCPUs, summing to 2.1 min.", "Its runs, timed or not, include those on the perfect crystal, and the semilocal search for the defect's structures."]}}